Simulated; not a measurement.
{"formula": "Cs2(SeH)I", "space_group": "P2_1/m", "property": "electric field gradients and quadrupole couplings", "method": {"name": "r²SCAN+rVV10", "program": "dft", "known_error": "In our tests on 74 crystals, 83 quadrupole couplings of various elements lay typically 10% from the measured ones, and within 25% four times in five, though small ones can be far off."}, "notes": ["The gradients are for atoms at rest. Vzz is the tensor's principal value of largest size. A coupling is the size of eQVzz/h, for the isotope's tabulated quadrupole moment Q (Stone, IAEA, INDC(NDS)-0833, 2021). A site's number counts its element's sites in the structure's order.", "Spin–orbit coupling is left out, which can move the gradients at and beside I. In our tests it moved some heavy elements' by next to nothing, and Bi's in Bi₂Se₃ by over half.", "Our tests had no ²H.", "The remaining notes are on the crystal's structure and ground state.", "The gap in r²SCAN+rVV10 is typically 20 to 30% too narrow, by our tests."], "caution": "Some of these results are doubtful; see the notes after them.", "structure": {"cell": {"a": 7.754, "b": 6.461, "c": 8.466, "beta": 123.15}, "sites": [["Cs", "2e", 0.2484, 0.25, 0.3609], ["Cs", "2e", 0.2505, 0.25, 0.8847], ["H", "2e", 0.7455, 0.25, 0.7125], ["Se", "2e", 0.7406, 0.25, 0.8843], ["I", "2e", 0.7594, 0.25, 0.3762]], "relaxed_in": "r²SCAN+rVV10", "starting_structure": "a calculated one from the Alexandria database"}, "values": {"sites": {"Cs1": {"Vzz_1e21_V_per_m2": 1.32, "asymmetry": 0.98, "isotope": "133Cs", "quadrupole_coupling_size_MHz": 0.109, "highest_NQR_line_MHz": 0.021}, "Cs2": {"Vzz_1e21_V_per_m2": -1.92, "asymmetry": 0.85, "isotope": "133Cs", "quadrupole_coupling_size_MHz": 0.159, "highest_NQR_line_MHz": 0.032}, "H": {"Vzz_1e21_V_per_m2": 1.69, "asymmetry": 0.01, "isotope": "2H", "quadrupole_coupling_size_MHz": 0.117, "highest_NQR_line_MHz": 0.088}, "Se": {"Vzz_1e21_V_per_m2": 43.4, "asymmetry": 0.01}, "I": {"Vzz_1e21_V_per_m2": 3.27, "asymmetry": 0.0, "Vzz_axis": "towards a neighbouring H", "isotope": "127I", "quadrupole_coupling_size_MHz": 54.3, "highest_NQR_line_MHz": 16.3}}}, "ground_state": {"method": "r²SCAN+rVV10", "program": "dft", "energy_above_hull_meV_per_atom": 10, "magnetic_order": "none"}, "notes_on_the_results": {"notes": ["By Löwdin's projections, I's p orbital along the axis of Vzz holds 1.77 electrons, and the two across it 1.78 each on average. These counts move charge from anions to cations, so they compare only between sites with like neighbours, and to about 0.03 electron. In our tests an imbalance of under 0.2 electron followed the gradient poorly.", "Where the asymmetry is near 1, Vzz's sign and axis say little.", "The remaining notes are on the crystal's structure and ground state.", "The crystal's relaxation moved far from the starting structure."]}, "run_times": {"this_property": ["r²SCAN+rVV10 single point with electric field gradients (10 atoms, 96 k-points): 14 s on 4 vCPUs (AMD EPYC).", "r²SCAN+rVV10 single point (10 atoms, 96 k-points): 38 s on 4 vCPUs (Intel Xeon).", "Together these used 3.5 vCPU-minutes."]}}